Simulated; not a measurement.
{"formula": "Cs2Th2S5", "space_group": "Cmce", "property": "Bader charges", "method": {"name": "r²SCAN+rVV10, with Bader's analysis of the density", "program": "our DFT code", "known_error": "In our tests on over 100 crystals, our DFT code's and VASP's mean charges of an element differed by 0.01 e in the median, and by about 0.3 e at most, in perchlorates, where our DFT code's match a calculation with all the electrons."}, "notes": ["A Bader charge is not an oxidation state: in a salt it's usually smaller, and in an alloy it also counts how the atoms share the space.", "Our own script averages the atoms' charges, and gives any maximum of the density on a bond between two like atoms of a non-metal or metalloid to those atoms.", "The values leave out spin–orbit coupling.", "The remaining notes are on the crystal's structure and ground state.", "The gap in r²SCAN+rVV10 is typically 20 to 30% too narrow, by our tests.", "With spin–orbit coupling a gap in r²SCAN+rVV10 is usually too narrow, so it needn't be nearer the real one than the gap without."], "structure": {"cell": {"a": 16.712, "b": 7.899, "c": 7.905}, "sites": [["Cs", "8d", 0.2089, 0, 0], ["Th", "8f", 0, 0.1652, 0.3347], ["S", "4a", 0, 0, 0], ["S", "16g", 0.1044, 0.1436, 0.6434]], "relaxed_in": "r²SCAN+rVV10", "starting_structure": "a calculated one from the Alexandria database"}, "values": {"mean_charges_e": {"Cs": 0.8, "Th": 2.35, "S": -1.26}, "mean_basin_volumes_Å3": {"Cs": 36.8, "Th": 20.2, "S": 29.3}}, "ground_state": {"method": "r²SCAN+rVV10", "program": "our DFT code", "energy_above_hull_meV_per_atom": 0, "magnetic_order": "none"}, "run_times": {"this_property": ["Our DFT code, r²SCAN+rVV10 single point with Bader charges (18 atoms, 90 k-points): 14 s on 16 vCPUs (AMD EPYC)."]}}